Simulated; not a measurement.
{"material": "A free film of polar orthorhombic (Pca2₁) HfO2 with (011) faces, 12 layers of cations thick, at its crystal's own lattice, bare", "series": ["A free film of polar orthorhombic (Pca2₁) HfO2 with (011) faces, at its crystal's own lattice, bare. What changes is the thickness.", "A free film of HfO2 with faces that come from the fluorite cube's {110}, 12 layers of cations thick, at its crystal's own lattice, bare. What changes is the phase and its face.", "A free film of a compound in the phase polar orthorhombic (Pca2₁) with (011) faces, 12 layers of cations thick, at its crystal's own lattice, bare. What changes is the compound.", "A free film of polar orthorhombic (Pca2₁) HfO2 with (011) faces, 12 layers of cations thick, at its crystal's own lattice. What changes is what cancels the polarisation's bound charge."], "method": "Plane-wave PAW DFT in VASP 6.6.1, with static nuclei and a 600 eV cutoff, on a neutral periodic film of Hf24O48 with 14 Å of vacuum and a dipole correction. It was cut from the crystal's r²SCAN+rVV10 structure (indexed on a cell of 5.225, 5.015 and 5.038 Å at 90.0°, 90.0° and 90.0°), with a face of 5.225 × 7.108 Å at 90.0°. Energies are on a 2×1 k-mesh that is shifted off Γ. Levels are on a 2×2 one with Γ, which can miss a band's edge, and so are HSE06's energies, as differences from r²SCAN+rVV10's. One-shot HSE06 is HSE06's energy and levels on r²SCAN+rVV10's orbitals, without self-consistency. There is no vibrational energy, substrate or electrode. The learned potential PET-MAD, with an electrostatic term of ours, relaxed 474 arrangements of a face on 1 cut between the layers of cations, with the inside held, and then 45 whole films. It also relaxed 4 starts made from the forms that like films take at another thickness or strain, in a smaller cell or in a like compound. This film comes from such a start. With steps from PET-MAD, r²SCAN+rVV10 relaxed 6 structures, and this is the lowest that keeps the phase. The others ended +0.39, +0.47, +0.59, +0.72 and -1.67 eV from it. No larger cell was searched, and no other phase unless this film or a like one fell into it. Every atom was free, with no symmetry. The other functionals' values are single points on that structure and on its crystal's. By our own marks, a film keeps its phase if at most a twentieth of its middle layers' bonds break, as few are new, and as vectors they lie within 0.35 Å of the crystal's on average. A bond that moves by over 1.2 Å counts as broken.", "known_errors": ["r²SCAN+rVV10's bare surface energies, as means over Wulff shapes, against 17 measured on oxides, nearly all by calorimetry on powders: 28% off on average (our mark is 25%), and 7 are too large in size; the changes between them are 79% off (mark 50%), and 37 of 49 go the right way. This missed our marks. The measurements disagree too: monoclinic ZrO2 has 3.45 J/m² by its heat of solution (Radha et al., 2009), and 1.93 by that of adsorbing water (Drazin and Castro, 2015).", "r²SCAN+rVV10's shifts of the outer atoms, against 18 from diffraction on TiO2, Al2O3, MgO and ZnO: 64% off on average (our mark is 40%), and 12 are too large in size; 16 of 18 have the right sign. This missed our marks.", "The crystals' ionisation energies in HSE06, one-shot or self-consistent, against 9 from photoemission on oxides and GaN: 7% off on average (our mark is 10%), and 3 are too large in size; the changes between them are 71% off (mark 50%), and 24 of 27 go the right way. This missed our marks.", "A search with twice the effort, from another seed, found a lower form, by over 0.02 J/m², in 0 of 40 bare films that keep their phase. The largest gain was 0.00 J/m², or 0% of their mean surface energy.", "The records give the forms so found, but a film with no such start may have missed as much.", "In PBEsol, Quantum ESPRESSO's energies for each area differ from VASP's by 1.1% on average, in 82 of our bare films.", "On average over the 348 of our bare HfO2 films that had both, one-shot HSE06 differs from self-consistent HSE06 by 0.3% in the energy for each area, +0.05 eV (+0.6%) in the ionisation energy and +0.13 eV (+2.5%) in the gap.", "Another code, our DFT code, with its own PAW files, puts the polar, antipolar and tetragonal crystals' r²SCAN+rVV10 energies over the monoclinic's within 2.1 meV per cation of VASP's, and within 3.5%."], "doubts": ["Some of these results are doubtful; see the notes after them."], "thickness_at_the_crystal's_density_nm": 2.13, "r²SCAN+rVV10_phase": "Of the 81 bonds that its middle has as cut, it has broken 0, and it has made 0 new. As vectors they lie 0.16 Å from the crystal's. The coordination there is 6.5. So it keeps its phase. It is only metastable, as another film that was found lies 1.67 eV a cell (70 meV per cation) lower in r²SCAN+rVV10, at the same lattice. Of the 81 bonds that that one's middle has as cut, it has broken 9, and it has made 9 new. As vectors they lie 0.62 Å from the crystal's. The coordination there is 6.3. So it has left its phase, as it was cut. Of the compound's crystals that we calculated, each turned and strained to fit, the nearest to its middle is tetragonal (P4₂/nmc), with the atoms a root-mean-square 0.19 Å off, and the next is cubic P-43m (the rhombohedral R3m phase before any strain), at 0.27 Å. That is no close fit.", "energies": {"about": "The film's energy over that of its crystal, for the area of its two faces, so it's their mean.", "excess_energy_J_per_m2": {"r²SCAN+rVV10": 2.318, "r²SCAN": 2.044, "PBEsol": 1.917, "LDA": 2.147, "one-shot HSE06": 1.874, "spread_as_percent_of_the_main_value": 19}, "the_compound's_usual_phase": "monoclinic (P2₁/c)", "the_film's_energy_over_that_phase's_crystal_meV_per_cation": {"r²SCAN+rVV10": 492.6, "r²SCAN": 456.5, "PBEsol": 430.3, "LDA": 463.3, "one-shot HSE06": 433.8}, "its_own_crystal's_part_of_that_meV_per_cation": {"r²SCAN+rVV10": 44.8, "r²SCAN": 61.7, "PBEsol": 60.0, "LDA": 48.6, "one-shot HSE06": 71.9}}, "r²SCAN+rVV10_stress": {"about": "The film's stress beyond its crystal's, as the mean of its two faces. It's positive where a face would shrink, and x is along the cell's first axis.", "excess_stress_N_per_m": {"xx": -2.64, "yy": 1.71, "xy": -0.56}}, "r²SCAN+rVV10_polarisation": {"the_crystal's_bound_charge_by_formal_charges": "0.91 e on each face of the cell (39 μC/cm²), positive on the bottom", "cations'_mean_shift_against_the_anions_along_x_y_and_the_normal_A": {"in_the_crystal": [0.0, 0.204, -0.203], "in_the_film's_middle": [-0.001, 0.19, -0.066]}, "about_that_shift": "The film's is the crystal's, plus the mean change in each middle cation's offset from the centre of the 8 anions that are its nearest in the unstrained crystal.", "that_shift_in_the_middle_along_the_crystal's_as_percent_of_it": 63}, "levels_eV": {"the_top's_vacuum_over_the_bottom's": {"r²SCAN+rVV10": 3.52, "r²SCAN": 3.52, "PBEsol": 3.19, "LDA": 3.16}, "about_the_edges": "Against the vacuum beside each face. The film's own edges are its last filled and first empty levels, wherever in the film they lie. The crystal's edges are those of the bulk, placed by the mean potential at the middle layers' cations, so they leave out surface states and confinement.", "the_film's_own_edges": {"r²SCAN+rVV10": {"top": {"ionisation_energy": 6.32, "electron_affinity": 5.26}, "bottom": {"ionisation_energy": 2.8, "electron_affinity": 1.74}, "gap": 1.06}, "one-shot HSE06": {"top": {"ionisation_energy": 7.07, "electron_affinity": 4.98}, "bottom": {"ionisation_energy": 3.55, "electron_affinity": 1.46}, "gap": 2.08}}, "the_crystal's_edges": {"r²SCAN+rVV10": {"top": {"ionisation_energy": 8.2, "electron_affinity": 3.19}, "bottom": {"ionisation_energy": 4.68, "electron_affinity": -0.33}, "gap": 5.01}, "one-shot HSE06": {"top": {"ionisation_energy": 8.95, "electron_affinity": 2.68}, "bottom": {"ionisation_energy": 5.43, "electron_affinity": -0.84}, "gap": 6.27}}}, "r²SCAN+rVV10_structure": {"about": "Coordinations are Hoppe's effective ones, with their weighted bond lengths. An anion's charge is Bader's, with its hydrogens'. A face's anions are those down to 1.2 Å under its outer layer of cations.", "space_group_within_0.05_A": "P1", "its_cut_leaves_two_like_faces": false, "the_crystal": {"coordination": 6.8, "bond_A": 2.131, "bader_charge_e": 2.66, "anions": ["4 O on 3 cations at 2.10 Å, -1.32 e", "4 O on 4 cations at 2.17 Å, -1.34 e"]}, "layers_of_cations_from_the_top": {"coordination": [5.3, 6.3, 6.6, 6.4, 6.6, 6.5, 6.6, 6.4, 6.5, 6.2, 6.7, 5.3], "bond_A": [2.077, 2.121, 2.118, 2.114, 2.119, 2.116, 2.119, 2.114, 2.119, 2.102, 2.135, 2.069], "bader_charge_e": [2.6, 2.64, 2.66, 2.66, 2.66, 2.66, 2.66, 2.66, 2.66, 2.65, 2.65, 2.58]}, "spacings_between_them_A": [1.483, 1.968, 1.686, 1.852, 1.758, 1.818, 1.748, 1.854, 1.686, 2.053, 1.332], "their_changes_from_the_crystal's_percent": [-16.5, 10.7, -5.1, 4.2, -1.1, 2.3, -1.6, 4.3, -5.1, 15.5, -25.0], "each_face's_anions_and_any_foreign_ones_inside": {"top": ["2 O on 2 cations at 2.00 Å, -1.25 e", "3 O on 3 cations at 2.10 Å, -1.31 e"], "bottom": ["1 O on 2 cations at 2.01 Å, -1.29 e", "3 O on 3 cations at 2.13 Å, -1.32 e"]}, "cell_A": [[5.225, 0.0, 0.0], [0.0, 7.108, 0.0], [0.0, 0.0, 34.4]], "fractional_positions": {"O": "0.3897 0.9785 0.7968; 0.2561 0.4971 0.7831; 0.8509 0.8648 0.7788; 0.7244 0.4506 0.7764; 0.1217 0.2125 0.7423; 0.2256 0.7502 0.7295; 0.6183 0.1434 0.7288; 0.7120 0.7011 0.7204; 0.3350 0.4631 0.6893; 0.8478 0.3945 0.6797; 0.2575 0.9990 0.6764; 0.7566 0.9568 0.6705; 0.1303 0.7158 0.6367; 0.6253 0.6450 0.6258; 0.2186 0.2496 0.6241; 0.7160 0.2112 0.6192; 0.3486 0.9650 0.5854; 0.8534 0.9015 0.5740; 0.2712 0.4994 0.5718; 0.7719 0.4601 0.5677; 0.1386 0.2161 0.5329; 0.6320 0.1517 0.5217; 0.2223 0.7518 0.5202; 0.7203 0.7104 0.5152; 0.3489 0.4677 0.4804; 0.8561 0.4023 0.4703; 0.2708 0.0022 0.4681; 0.7727 0.9628 0.4633; 0.1427 0.7196 0.4290; 0.6380 0.6563 0.4177; 0.2264 0.2526 0.4159; 0.7248 0.2122 0.4111; 0.3539 0.9682 0.3766; 0.8633 0.9043 0.3657; 0.2842 0.5040 0.3644; 0.7801 0.4672 0.3601; 0.1480 0.2237 0.3258; 0.6368 0.1521 0.3128; 0.2343 0.7527 0.3106; 0.7293 0.7139 0.3062; 0.8630 0.3955 0.2678; 0.3316 0.4747 0.2633; 0.2877 0.0079 0.2605; 0.7903 0.9728 0.2546; 0.7239 0.6431 0.2154; 0.2097 0.7424 0.2096; 0.2824 0.2391 0.2051; 0.8004 0.2317 0.2032", "Hf": "0.4398 0.2353 0.7762; 0.5097 0.7277 0.7743; 0.0023 0.4920 0.7361; 0.9462 0.9643 0.7282; 0.4510 0.7385 0.6763; 0.5156 0.2265 0.6735; 0.0175 0.9924 0.6263; 0.9572 0.4718 0.6255; 0.4636 0.2413 0.5734; 0.5251 0.7247 0.5708; 0.0248 0.4933 0.5227; 0.9629 0.9758 0.5193; 0.4671 0.7434 0.4696; 0.5270 0.2273 0.4666; 0.0287 0.9960 0.4182; 0.9685 0.4779 0.4164; 0.4756 0.2413 0.3647; 0.5337 0.7307 0.3622; 0.0347 0.5019 0.3167; 0.9734 0.9837 0.3121; 0.4980 0.7433 0.2573; 0.5552 0.2307 0.2521; 0.0314 0.4725 0.2184; 0.0591 0.0090 0.2135"}}, "notes_on_the_results": {"doubts": ["By formal charges, the crystal's polarisation and any moved ions leave over 11 μC/cm² on each face. So its energy and stress include those of the field and the changed polarisation throughout it, and aren't its faces' own.", "Any faces with which it leaves its phase are passed over, so its faces needn't be those that it has at other thicknesses.", "No barrier towards the lower film was calculated, so this one may only rest on a shoulder on the way there."]}, "run_times": ["a crystal's r²SCAN+rVV10 relaxation in VASP, with steps from PET-MAD, 6 runs (12 atoms): 264 to 519 s each on 8 vCPUs (AMD EPYC).", "a search of the faces with the learned potential PET-MAD, 2 runs (72 atoms): 330 to 968 s each on 16 vCPUs (AMD EPYC, Intel Xeon).", "a film's r²SCAN+rVV10 relaxation in VASP, with steps from PET-MAD, 10 runs (72 atoms): 694 to 4,775 s each on 16 vCPUs (AMD EPYC, Intel Xeon).", "relaxations with the learned potential PET-MAD, 2 runs (72 atoms): 124 to 126 s each on 8 vCPUs (AMD EPYC).", "a film's single points in VASP, in r²SCAN+rVV10, r²SCAN, PBEsol and the LDA, with Bader's charges by critic2 (72 atoms): 2,604 s on 16 vCPUs (Intel Xeon).", "a film's one-shot HSE06 single point in VASP, after one in r²SCAN+rVV10 (72 atoms): 1,988 s on 16 vCPUs (AMD EPYC).", "a crystal's single points in VASP, in r²SCAN+rVV10, r²SCAN, PBEsol and the LDA, with Bader's charges by critic2, 2 runs (12 atoms): 138 to 257 s each on 8 vCPUs (AMD EPYC, Intel Xeon).", "a crystal's one-shot HSE06 single point in VASP, after one in r²SCAN+rVV10, 3 runs (12 atoms): 124 to 135 s each on 8 vCPUs (AMD EPYC, Intel Xeon).", "a crystal's r²SCAN+rVV10 relaxation in VASP, with steps from PET-MAD, 3 runs (12 to 24 atoms): 415 to 482 s each on 16 vCPUs (AMD EPYC).", "a crystal's single points in VASP, in r²SCAN+rVV10, r²SCAN, PBEsol and the LDA, with Bader's charges by critic2 (12 atoms): 176 s on 16 vCPUs (AMD EPYC)."]}